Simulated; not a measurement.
{"formula": "VO2F", "space_group": "P1", "property": "band gap", "method": {"name": "HSE06, without phonons or spin–orbit coupling, but for the values that name the coupling", "program": "dft", "known_error": "In our tests on 25 oxides of early transition metals to which it gave 2 to 4 eV, HSE06 missed the measured gap, mostly an edge of absorption, by 0.4 eV on average, and was usually too wide."}, "notes": ["HSE06's band edges were sought on its k-mesh, at points where the ground state's bands lie at or near their edges, and where its own levels pointed to a narrower gap. So a place that symmetry doesn't fix is usually taken from those bands, and is only rough.", "Coordinates of k are in the reciprocal axes of the conventional cell."], "values": {"band_gap_eV": 3.08, "gap_type": "indirect", "valence_top_at": "zone-boundary point k = (0, 0, 0.5)", "conduction_bottom_at": "near k = (0.46, −0.33, 0.13)", "least_direct_gap_eV": 3.11, "least_direct_gap_at": "Γ", "band_gap_with_spin_orbit_eV": 3.07}, "structure": {"cell": {"a": 5.029, "b": 5.269, "c": 12.708, "alpha": 92.5, "beta": 88.25, "gamma": 119.33}, "sites": [["V", "1a", 0, 0, 0], ["V", "1a", 0.0458, 0.0121, 0.4985], ["V", "1a", 0.3524, 0.6684, 0.1659], ["V", "1a", 0.4066, 0.7288, 0.6725], ["V", "1a", 0.6704, 0.3415, 0.3348], ["V", "1a", 0.6945, 0.3294, 0.834], ["O", "1a", 0.0771, 0.5718, 0.2539], ["O", "1a", 0.1576, 0.9059, 0.088], ["O", "1a", 0.2176, 0.8434, 0.5336], ["O", "1a", 0.3037, 0.1867, 0.3712], ["O", "1a", 0.4319, 0.2441, 0.924], ["O", "1a", 0.4629, 0.0436, 0.7319], ["O", "1a", 0.5263, 0.5895, 0.7561], ["O", "1a", 0.5437, 0.5158, 0.2025], ["O", "1a", 0.6397, 0.8465, 0.0363], ["O", "1a", 0.7486, 0.8978, 0.5847], ["O", "1a", 0.8211, 0.2458, 0.4228], ["O", "1a", 0.9029, 0.1921, 0.8717], ["F", "1a", 0.1054, 0.3781, 0.0631], ["F", "1a", 0.2878, 0.3705, 0.5626], ["F", "1a", 0.6168, 0.0483, 0.2291], ["F", "1a", 0.7801, 0.7201, 0.3939], ["F", "1a", 0.9668, 0.7223, 0.8925], ["F", "1a", 0.9911, 0.5138, 0.6994]], "relaxed_in": "r²SCAN", "starting_structure": "a calculated one from the Materials Project"}, "ground_state": {"method": "r²SCAN", "program": "dft", "energy_above_hull_meV_per_atom": 36, "band_gap_eV": 1.89, "magnetic_order": "none"}, "notes_on_the_results": {"notes": ["The gap with spin–orbit coupling is HSE06's, less the 0.01 eV that the coupling takes from the gap in r²SCAN on this structure.", "The remaining notes are on the crystal's structure and ground state.", "Another structure of this formula, one from the Materials Project in space group Cc, lies 32 meV per atom below the crystal."]}, "run_times": {"this_property": ["HSE06 single point with band energies (24 atoms, 50 k-points, bands at 9 k-points): 2.6 min on 16 vCPUs (Intel Xeon).", "r²SCAN+SOC single point with band energies (24 atoms, 40 k-points, with a search for the band edges over many further k-points): 2.6 min on 16 vCPUs (Intel Xeon).", "Together these used 84 vCPU-minutes.", "Of these, the runs added for a study of the band edges with spin–orbit coupling (methods run: r²SCAN+SOC) used 42 vCPU-minutes.", "A calculation may also rest on runs that weren't added for it."]}}